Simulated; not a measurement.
{"formula": "NaF", "space_group": "Fm-3m", "property": "a first look at the phonon spectrum and its stability", "method": {"name": "harmonic phonons in a learned potential, starting from the crystal as relaxed in r²SCAN", "program": "the learned potential PET-OMat", "settings": {"potential": "PET-OMat"}, "run_in": "PET-OMat", "by_quantity": ["standard entropy: PET-OMat, harmonic, on a structure that the potential relaxed and DFT didn't, at 298 K", "heat capacity: PET-OMat, harmonic, at constant volume, on a structure that the potential relaxed and DFT didn't, at 298 K", "highest phonon at Γ without LO–TO splitting: PET-OMat, harmonic, on a structure that the potential relaxed and DFT didn't"], "in_general": "The potential, and not DFT, relaxes the crystal. Force constants come from moving each atom in a supercell. A potential has no electric fields or spins, so the LO–TO splitting is missing. In PET-MAD, 14 of 217 non-magnetic crystals known at room temperature have imaginary modes, and nine in ten of the stable ones' entropies lie within 8% of measured ones (CRC Handbook; Robie and Hemingway, 1995). The potential gives the forces, and no DFT is run. Our own scripts relax the crystal, and find the force constants and frequencies at the calculated wavevectors. phonopy interpolates, and the scripts sum over its modes."}, "notes": ["Dispersion: every mode's frequency in cm⁻¹ along three lines from Γ, in the reciprocal axes of the conventional cell, up to the wave that doubles the primitive cell. A point with * is interpolated."], "structure": {"cell": {"a": 4.594}, "sites": [["Na", "4a", 0, 0, 0], ["F", "4b", 0.5, 0.5, 0.5]], "relaxed_in": "r²SCAN", "starting_structure": "a measured one from the Crystallography Open Database"}, "values": {"has_no_imaginary_phonon_by_a_learned_potential": true, "lowest_optical_phonon_at_Γ_(negative_if_imaginary)_by_a_learned_potential_in_cm⁻¹": 228, "highest_phonon_at_Γ_without_the_LO_shift_by_a_learned_potential_in_cm⁻¹": 228, "lowest_phonon_among_the_waves_that_double_the_cell_(negative_if_imaginary)_by_a_learned_potential_in_cm⁻¹": 139, "most_imaginary_phonon_(negative_or_0_if_there_is_none)_by_a_learned_potential_in_cm⁻¹": 0, "top_of_the_phonon_spectrum_by_a_learned_potential_in_cm⁻¹": 375, "mean_phonon_frequency_by_a_learned_potential_in_cm⁻¹": 213, "ratio_of_the_lowest_phonon_gap's_upper_edge_to_its_lower_(1_if_there_is_no_gap)_by_a_learned_potential": 1, "zero-point_energy_by_a_learned_potential_in_meV_per_atom": 39.6, "vibrational_entropy_at_298_K_by_a_learned_potential_in_J/(K·mol_of_atoms)": 26.6, "harmonic_heat_capacity_at_298_K_by_a_learned_potential_in_J/(K·mol_of_atoms)": 22.7}, "notes_on_the_results": {"notes": ["Harmonic phonons in the learned potential PET-OMat, which learned PBE, from moving each atom in a supercell at least 16 Å across. The potential itself relaxed the crystal, to 12.89 Å³ per atom, and every value here is for that structure, which DFT didn't relax. The potential has no electric fields, so a polar insulator's LO–TO splitting is missing, and the top of its spectrum may be too low.", "Stability: no mode is imaginary at the wavevectors that were calculated, and the interpolation finds none between them, though it can miss a weak instability to a uniform strain.", "At Γ the optical modes are at 228 (×3) cm⁻¹. The whole spectrum's top is 375 cm⁻¹.", "On the zone's boundary, where a wave doubles the cell, the lowest mode at each point is 139 cm⁻¹ at X and 166 cm⁻¹ at L. The softest has 62% of its kinetic energy on Na and 38% on F, and moves the atoms mostly across the wavevector. Na moves furthest.", "The spectrum has no gap wider than 6 cm⁻¹.", "The mean frequency is 213 cm⁻¹. By element it is 200 for Na and 225 for F. At 298 K the root-mean-square displacement along one axis is 0.109 Å for Na and 0.107 Å for F.", "The zero-point energy is 39.6 meV per atom, and the vibrational free energy, with it, is 2 meV per atom at 298 K, −110 at 600 K and −317 at 1000 K. At 298 K the entropy is 26.6 and the heat capacity at constant volume 22.7 J/(K·mol of atoms), which is 91% of 3R. These leave out anharmonicity, thermal expansion and any part of the electrons or spins.", "Along (ζ, 0, 0), ζ = 0: 0 (×3), 228 (×3); ζ = 1/4*: 64 (×2), 98, 236 (×2), 318; ζ = 1/2: 99 (×2), 188, 238 (×2), 332; ζ = 3/4*: 128 (×2), 242, 243 (×2), 289; ζ = 1: 139 (×2), 247, 248 (×2), 279.", "Along (ζ, ζ, 0), ζ = 0: as above; ζ = 1/4: 79, 90, 133, 215, 234, 368; ζ = 1/2: 161, 164, 190, 221, 248, 312; ζ = 3/4: 151, 207, 226, 228, 256, 267; ζ = 1: 139 (×2), 247, 248 (×2), 279.", "Along (ζ, ζ, ζ), ζ = 0: as above; ζ = 1/8*: 57 (×2), 84, 228 (×2), 319; ζ = 1/4*: 104 (×2), 155, 220 (×2), 375; ζ = 3/8*: 143 (×2), 203 (×2), 239, 334; ζ = 1/2: 166 (×2), 189 (×2), 288, 301."]}, "run_times": {"this_calculation": ["The learned potential PET-OMat, relaxation, and finite-displacement phonons in a supercell (256 atoms, 12 displacements): 14 s on 4 vCPUs (AMD EPYC).", "phonopy, phonon spectrum and thermal properties from given force constants (2 atoms): 2 s on 4 vCPUs (AMD EPYC).", "phonopy, phonon dispersion from given force constants (2 atoms): 2 s on 4 vCPUs (AMD EPYC).", "Together these used 72 vCPU-seconds."]}}